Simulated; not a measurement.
{"formula": "C12H10Cu3I3N6", "space_group": "P-1", "property": "spin–orbit splittings at the band edges", "method": {"name": "r²SCAN with spin–orbit coupling", "program": "dft", "known_error": "In our tests on 11 semiconductors with no atom heavier than tellurium, r²SCAN's split-off energies were typically 5% under the measured ones (in Carrier and Wei, arXiv:cond-mat/0403409), while its gaps are usually too narrow, and its spin splittings have had only one test against measurement (Sakano et al., arXiv:1205.3005)."}, "notes": ["The bands, and so the gap, were made self-consistent with spin–orbit coupling, with no atom moved.", "The crystal has an inversion, which with time reversal keeps every level twofold, so no band's spins are split.", "Coordinates of k are in the reciprocal axes of the conventional cell.", "The remaining notes are on the crystal's structure and ground state.", "r²SCAN binds monovalent Cu in halides too weakly against divalent Cu and the metal, by 0.3 to 0.5 eV for each Cu atom in our tests against measurement. So it makes the real CuCl, CuBr and CuI unstable, and halides with less Cu too stable.", "r²SCAN+rVV10 puts Cu's and Ag's filled d levels too high, so such a compound's gap is typically 0.6 to 1.1 eV too narrow, and can close."], "structure": {"cell": {"a": 7.328, "b": 7.7, "c": 15.88, "alpha": 78.82, "beta": 88.84, "gamma": 89.67}, "sites": [["Cu", "2i", 0.1648, 0.2715, 0.1752], ["Cu", "2i", 0.1799, 0.4272, 0.3751], ["Cu", "2i", 0.2661, 0.9914, 0.2706], ["C", "2i", 0.1305, 0.3803, 0.7115], ["C", "2i", 0.155, 0.4891, 0.8281], ["C", "2i", 0.1586, 0.2776, 0.6446], ["C", "2i", 0.1624, 0.3699, 0.56], ["C", "2i", 0.1758, 0.0937, 0.6599], ["C", "2i", 0.1939, 0.3962, 0.9855], ["C", "2i", 0.1949, 0.0113, 0.59], ["C", "2i", 0.1962, 0.1127, 0.508], ["C", "2i", 0.2153, 0.5224, 0.9105], ["C", "2i", 0.2908, 0.6861, 0.9151], ["C", "2i", 0.321, 0.5817, 0.0656], ["C", "2i", 0.3473, 0.7143, 0.9939], ["N", "2i", 0.015, 0.5145, 0.7068], ["N", "2i", 0.0298, 0.5827, 0.7804], ["N", "2i", 0.1802, 0.2903, 0.4925], ["N", "2i", 0.2197, 0.3609, 0.7874], ["N", "2i", 0.2431, 0.426, 0.0622], ["N", "2i", 0.3565, 0.2408, 0.8193], ["H", "2i", 0.1323, 0.2684, 0.9849], ["H", "2i", 0.1547, 0.5134, 0.5459], ["H", "2i", 0.1709, 0.0161, 0.7245], ["H", "2i", 0.2086, 0.8689, 0.5986], ["H", "2i", 0.212, 0.0519, 0.4522], ["H", "2i", 0.3084, 0.7854, 0.8572], ["H", "2i", 0.2961, 0.1202, 0.8385], ["H", "2i", 0.3631, 0.5996, 0.1284], ["H", "2i", 0.4109, 0.8371, 1.0008], ["H", "2i", 0.448, 0.2349, 0.7703], ["I", "2i", 0.1049, 0.9666, 0.133], ["I", "2i", 0.3415, 0.7308, 0.3868], ["I", "2i", 0.4312, 0.2758, 0.287]], "relaxed_in": "r²SCAN+rVV10", "starting_structure": "a measured one from the Crystallography Open Database"}, "values": {"r²SCAN_gap_without_the_coupling_eV": 1.61, "r²SCAN_gap_with_the_coupling_eV": 1.58, "valence_top_at": "zone-boundary point k = (0.5, 0, 0.5)", "conduction_bottom_at": "near k = (0.06, −0.42, 0.04)", "valence_spin_splitting_meV": 0, "valence_spin_splitting_coefficient_α_eV_Å": 0, "conduction_spin_splitting_meV": 0, "conduction_spin_splitting_coefficient_α_eV_Å": 0}, "ground_state": {"method": "r²SCAN+rVV10", "program": "dft", "energy_above_hull_meV_per_atom": 238, "magnetic_order": "none"}, "notes_on_the_results": {"notes": ["Without the coupling, neither edge is a threefold level that lies clear of the other bands, so no split-off energy is given.", "The remaining notes are on the crystal's structure and ground state.", "Its volume ends 6% smaller than in the measured structure from which it began. The calculation leaves out thermal and zero-point expansion."]}, "run_times": {"this_property": ["r²SCAN single point, 2 runs (68 atoms): 10 s (12 k-points) and 67 s (50 k-points) on 16 vCPUs (Intel Xeon).", "r²SCAN single point with band energies, 2 runs (68 atoms, 12 k-points): 22 s (bands at 60 k-points) and 57 s (bands at 45 k-points) on 16 vCPUs.", "r²SCAN+SOC single point with band energies (68 atoms, 12 k-points, with a search for the band edges over many further k-points): 2.4 min on 16 vCPUs (Intel Xeon).", "Together these used 79 vCPU-minutes."]}}